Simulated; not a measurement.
{"formula": "Bi2B8O15", "space_group": "P2_1", "property": "spin–orbit splittings at the band edges", "method": {"name": "r²SCAN with spin–orbit coupling", "program": "dft", "known_error": "In our tests on 11 semiconductors with no atom heavier than tellurium, r²SCAN's split-off energies were typically 5% under the measured ones (in Carrier and Wei, arXiv:cond-mat/0403409), while its gaps are usually too narrow, and its spin splittings have had only one test against measurement (Sakano et al., arXiv:1205.3005)."}, "notes": ["The bands, and so the gap, were made self-consistent with spin–orbit coupling, with no atom moved.", "Coordinates of k are in the reciprocal axes of the conventional cell.", "The remaining notes are on the crystal's structure and ground state.", "With spin–orbit coupling a gap in r²SCAN is usually too narrow, so it needn't be nearer the real one than the gap without."], "caution": "The crystal's structure or ground state is in some doubt; see the notes after the results.", "structure": {"cell": {"a": 4.324, "b": 22.235, "c": 6.489, "beta": 105.02}, "sites": [["Bi", "2a", 0.112, 0, 0.3948], ["Bi", "2a", 0.3243, 0.1366, 0.165], ["B", "2a", 0.0442, 0.3204, 0.2809], ["B", "2a", 0.0658, 0.2944, 0.9301], ["B", "2a", 0.072, 0.1385, 0.5827], ["B", "2a", 0.1153, 0.2513, 0.588], ["B", "2a", 0.1876, 0.8861, 0.0107], ["B", "2a", 0.216, 0.4979, 0.2349], ["B", "2a", 0.349, 0.6354, 0.2017], ["B", "2a", 0.3632, 0.9958, 0.9821], ["O", "2a", 0.0867, 0.3063, 0.4884], ["O", "2a", 0.0995, 0.096, 0.4169], ["O", "2a", 0.1048, 0.1987, 0.4852], ["O", "2a", 0.1109, 0.0021, 0.7825], ["O", "2a", 0.1124, 0.8441, 0.1482], ["O", "2a", 0.1177, 0.8723, 0.7951], ["O", "2a", 0.1543, 0.2522, 0.8064], ["O", "2a", 0.1601, 0.2838, 0.1468], ["O", "2a", 0.1728, 0.641, 0.9963], ["O", "2a", 0.2435, 0.6344, 0.3805], ["O", "2a", 0.3251, 0.1304, 0.7819], ["O", "2a", 0.3209, 0.4971, 0.0551], ["O", "2a", 0.3242, 0.9378, 0.0918], ["O", "2a", 0.3392, 0.0405, 0.1433], ["O", "2a", 0.3933, 0.4944, 0.4403]], "relaxed_in": "r²SCAN", "starting_structure": "a calculated one from the Materials Project"}, "values": {"r²SCAN_gap_without_the_coupling_eV": 5.06, "r²SCAN_gap_with_the_coupling_eV": 4.39, "valence_top_at": "zone-boundary point k = (0.5, 0, −0.5)", "conduction_bottom_at": "near k = (0.11, 0, −0.31)", "valence_spin_splitting_meV": 0, "valence_spin_splitting_coefficient_α_eV_Å": "under 0.05", "conduction_spin_splitting_meV": 12}, "ground_state": {"method": "r²SCAN", "program": "dft", "energy_above_hull_meV_per_atom": 10, "magnetic_order": "none"}, "notes_on_the_results": {"notes": ["Without the coupling, neither edge is a threefold level that lies clear of the other bands, so no split-off energy is given.", "Spins at the valence edge: the band's two branches lie within 1 meV of each other. Near the zone-boundary point k = (0.5, 0, −0.5) they have no splitting that is linear in k, or one with a coefficient under 0.05 eV Å. The fit gives about 0.029, which is too small to be resolved here.", "Spins at the conduction edge: the band's two branches lie 12 meV apart, with their spins along [1 0 −2]. The edge is a valley away from the k-points at which time reversal makes them meet, so it has no linear coefficient.", "The remaining notes are on the crystal's structure and ground state.", "The ground state's band edges weren't searched for again with spin–orbit coupling, so its gap with that may be too wide.", "Without spin–orbit coupling, a wide gap in r²SCAN of an oxide of Bi is typically within about 10% of the measured edge of absorption."]}, "run_times": {"this_property": ["r²SCAN+SOC single point with band energies (50 atoms, 21 k-points, with a search for the band edges over many further k-points): 6.9 min on 16 vCPUs (AMD EPYC)."]}}